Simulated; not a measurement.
{"material": "P6₃/mmc Ti₃Al(0001) on Pm-3m SmRh(111)", "family": "joints between two conductors", "design": {"substrate": "SmRh", "film": "Ti3Al", "fit": 1}, "method": "One abrupt interface between two stoichiometric slabs in vacuum, at 0 K, with the film strained to the substrate. Indices are on the axes of each space group's standard setting. Each crystal was relaxed beforehand in r²SCAN+rVV10 in VASP. The learned potential PET-MAD ranked its faces and endings, and with D3 chose the arrangement, and but for magnetic metals and some other magnets set the film's thinning and inner displacements and each slab's far face, which DFT holds as they are. r²SCAN+rVV10 in our DFT code (PAW, 480 eV, dipole correction) relaxed up to 6 Å on each side of the interface, and the same atoms of each slab alone, for up to three pairs of endings. The values are those of the pair with the highest work of separation less the cost of its two cuts, which is the potential's less what the bare slabs gain in DFT.", "check_against_measurements": {"summary": "The works were compared with published values for 30 pairs. The 6 pairs of solid elements, whose values rest on estimated surface energies, were 0.27 J/m² off (root mean square), but the 24 of a metal on a carbide, nitride or boride, mostly measured as liquid drops and then raised by 28% (the median by which the solid metals' calculated surface energies exceed their liquids' measured surface tensions), were 1.3 J/m² too high on average, and their differences hardly beat predicting none (1.15 against 1.26 J/m²). The work functions of 41 faces, nearly all of elements, were 0.31 eV off, and 0.11 eV too low on average. Works between other compounds, and the distance, are unchecked. About a fifth of the library was added after this comparison: most of its magnets, ordered alloys and semimetals, every crystal of over 24 atoms, and those with Pr, Nd or a noble gas.", "properties": {"work of separation": {"bar": "missed, with an error in a change of 1.18 J/m², against a bar of 0.45 and 1.44 for predicting no change", "least_change_taken_as_resolved": "1.45 J/m²"}, "contact potential": {"bar": "missed, with an error in a change of 0.41 eV, against a bar of 0.30 and 0.82 for predicting no change", "least_change_taken_as_resolved": "0.45 eV"}}}, "known_limit": "Where our DFT code holds a lanthanide's 4f shell in the core, it uses pslibrary's PAW files with an added f projector. That projector was set by agreement with VASP, so a repeat in VASP isn't wholly independent.", "warnings": ["The 4f electrons of Sm are held in the core, as for a trivalent atom, by pslibrary's PAW files with an added f projector that was set by agreement with VASP.", "Nothing tests how far the two crystals would react in time, or whether this interface could be grown. Other faces, endings or oxygen contents can give very different values."], "substrate": {"formula": "SmRh", "space_group": "Pm-3m", "lattice_lengths_A": [3.468, 3.468, 3.468], "face": "(111)", "cells_in_the_ending": 1, "outer_planes_before_relaxing": "Rh, Sm at 1.0 Å, Rh at 2.0 Å", "on_the_relaxed_bare_face": "each element's outermost atom lies at a depth of 0.0 Å for Rh and 0.3 Å for Sm", "bare_work_function_eV": 3.8}, "film": {"formula": "Ti3Al", "space_group": "P6_3/mmc", "lattice_lengths_A": [5.74, 5.74, 4.624], "face": "(0001)", "cells_in_the_ending": 1, "outer_planes_before_relaxing": "Ti₃Al, Ti₃Al at 2.3 Å", "on_the_relaxed_bare_face": "each element's outermost atom lies at a depth of 0.0 Å for Al and 0.1 Å for Ti", "note": "The lattice lengths are the unstrained crystal's, and the bare levels the strained film's.", "bare_work_function_eV": 4.38}, "fit": "3 cells of Ti₃Al(0001) on 4 of SmRh(111), with [01-10] along [10-1], in 83.3 Å² and 108 atoms; the film is strained by −1.3% and −1.3% in the plane and +0.7% along its normal", "values": {"work_of_separation_J_per_m2": 3.63, "shortest_distance_across_A": 2.44, "contact_potential_eV": 0.58}, "standard_errors": {}, "definitions": {"work_of_separation_J_per_m2": "The energy to part the interface into two relaxed slabs, with the film still strained.", "shortest_distance_across_A": "The shortest distance between an atom of the substrate and one of the film.", "contact_potential_eV": "The film's work function less the substrate's, on the bare faces that join."}, "search": ["the learned potential PET-MAD, with D3's dispersion, relaxed 32 placings of 2 pairs of endings, and has a work of separation of 3.82 J/m² for this one", "SmRh ends, before relaxing and in one cell of its face, in Rh, Sm at 1.0 Å, Rh at 2.0 Å", "Ti₃Al ends, before relaxing and in one cell of its face, in Ti₃Al, Ti₃Al at 2.3 Å", "the potential has no spin, and was given Y in place of Sm"], "other_endings": ["in the same DFT with SmRh ending in Sm, Rh at 1.0 Å, Sm at 2.0 Å, which ranks 1.48 J/m² behind: contact potential +1.80 eV and work of separation 2.17 J/m², with a bare work function of 2.58 eV for SmRh and Ti–Sm nearest across (its joined cell's furthest atom, of Ti, moved 0.43 Å)"], "bonding": "shortest distance across 2.44 Å (Ti–Rh, the film's atom first); contacts within 1.17 times their covalent radii and 0.7 Å of both atoms' shortest: Ti–Rh 10.8 per nm² at 2.44–2.54 Å, Al–Rh 3.6 per nm² at 2.61–2.62 Å, Al–Sm 3.6 per nm² at 3.16–3.18 Å, Ti–Sm 1.2 per nm² at 3.22 Å", "structure": {"cell_A": [[9.809, 0.0, 0.0], [-4.905, 8.495, 0.0], [0.0, 0.0, 35.84]], "symbols": "Sm Rh Sm Rh Sm Rh Sm Rh Sm Rh Sm Rh Sm Rh Sm Rh Sm Rh Sm Rh Sm Rh Sm Rh Sm Rh Sm Rh Sm Rh Sm Rh Sm Rh Sm Rh Sm Rh Sm Rh Sm Rh Sm Rh Sm Rh Sm Rh Ti Ti Ti Al Ti Ti Ti Al Ti Ti Ti Al Ti Ti Ti Al Ti Ti Ti Al Ti Ti Ti Al Ti Ti Ti Al Ti Ti Ti Al Ti Ti Ti Al Ti Ti Ti Al Ti Ti Ti Al Ti Ti Ti Al Ti Ti Ti Al Ti Ti Ti Al Ti Ti Ti Al", "substrate_atoms": 48, "positions_from_the_learned_potential_A": [[-0.0, 0.0, 7.08], [-0.0, 2.83, 8.08], [2.45, 1.41, 8.97], [4.9, 8.49, 9.85], [0.0, 2.83, 10.9], [2.45, 1.42, 11.81], [0.0, 0.0, 12.82], [0.01, 2.81, 13.78], [2.48, 1.42, 14.68], [4.89, 8.45, 15.7], [0.07, 2.75, 16.67], [2.63, 1.37, 17.54], [-2.45, 4.25, 7.08], [-2.46, 7.08, 8.08], [0.0, 5.66, 8.97], [7.36, 4.25, 9.85], [-2.45, 7.08, 10.9], [0.0, 5.66, 11.81], [7.36, 4.25, 12.82], [-2.45, 7.08, 13.77], [-0.01, 5.64, 14.68], [-2.4, 4.27, 15.69], [-2.45, 7.09, 16.65], [-0.14, 5.55, 17.54], [4.9, 0.0, 7.08], [4.9, 2.83, 8.08], [7.36, 1.41, 8.97], [-0.0, 8.49, 9.85], [4.91, 2.83, 10.9], [7.36, 1.42, 11.81], [0.0, 8.5, 12.82], [4.92, 2.85, 13.79], [7.36, 1.42, 14.69], [4.87, 0.04, 15.7], [4.95, 2.95, 16.67], [7.36, 1.43, 17.54], [2.45, 4.25, 7.08], [2.45, 7.08, 8.08], [4.9, 5.66, 8.97], [2.45, 4.25, 9.85], [2.45, 7.08, 10.9], [4.9, 5.66, 11.81], [2.46, 4.25, 12.81], [2.43, 7.09, 13.79], [4.89, 5.69, 14.68], [2.45, 4.25, 15.67], [2.34, 7.07, 16.67], [4.87, 5.86, 17.54], [5.64, 1.43, 28.66], [3.32, 0.09, 28.65], [3.32, 2.77, 28.65], [0.82, 7.1, 28.76], [-0.79, 7.1, 26.41], [6.54, 0.0, 26.41], [1.63, 5.7, 26.41], [4.1, 1.43, 26.35], [5.7, 1.44, 24.05], [3.3, 0.04, 24.05], [3.29, 2.83, 24.06], [0.82, 7.1, 24.06], [-0.78, 7.09, 21.75], [1.64, 8.49, 21.71], [1.63, 5.7, 21.76], [4.11, 1.44, 21.74], [5.7, 1.41, 19.4], [3.3, 0.01, 19.46], [3.28, 2.84, 19.45], [0.83, 7.08, 19.41], [0.73, 4.26, 28.66], [-1.58, 2.93, 28.65], [-1.58, 5.6, 28.65], [0.82, 1.43, 28.76], [-0.79, 1.43, 26.41], [1.63, 2.83, 26.41], [1.63, 0.04, 26.41], [-0.81, 4.27, 26.35], [0.8, 4.27, 24.05], [-1.61, 2.88, 24.05], [-1.61, 5.66, 24.06], [0.82, 1.44, 24.06], [-0.78, 1.44, 21.7], [1.64, 2.83, 21.76], [1.64, 0.05, 21.75], [-0.81, 4.26, 21.74], [0.82, 4.28, 19.45], [-1.63, 2.89, 19.39], [-1.64, 5.67, 19.47], [0.84, 1.45, 19.41], [5.64, 7.1, 28.66], [3.32, 5.76, 28.65], [3.32, 8.43, 28.65], [5.73, 4.26, 28.76], [4.12, 4.26, 26.41], [6.54, 5.66, 26.41], [6.54, 2.87, 26.41], [4.1, 7.1, 26.35], [5.7, 7.1, 24.05], [3.3, 5.71, 24.05], [3.29, 8.49, 24.06], [5.73, 4.27, 24.06], [4.11, 4.27, 21.76], [6.52, 5.66, 21.75], [6.53, 2.87, 21.7], [4.09, 7.11, 21.74], [-4.08, 7.12, 19.46], [3.29, 5.69, 19.46], [3.32, 8.49, 19.38], [5.71, 4.27, 19.41]], "relaxed_positions_A": [[-0.0, 0.0, 7.08], [-0.0, 2.83, 8.08], [2.45, 1.41, 8.97], [4.9, 8.49, 9.85], [0.0, 2.83, 10.9], [2.45, 1.42, 11.81], [-0.0, 0.01, 12.88], [0.0, 2.81, 13.9], [2.49, 1.44, 14.81], [4.88, 8.44, 15.83], [0.07, 2.71, 16.88], [2.62, 1.36, 17.73], [-2.45, 4.25, 7.08], [-2.46, 7.08, 8.08], [0.0, 5.66, 8.97], [7.36, 4.25, 9.85], [-2.45, 7.08, 10.9], [0.0, 5.66, 11.81], [7.34, 4.26, 12.88], [-2.46, 7.09, 13.88], [-0.01, 5.62, 14.81], [-2.4, 4.27, 15.83], [-2.46, 7.09, 16.83], [-0.16, 5.56, 17.74], [4.9, 0.0, 7.08], [4.9, 2.83, 8.08], [7.36, 1.41, 8.97], [-0.0, 8.49, 9.85], [4.91, 2.83, 10.9], [7.36, 1.42, 11.81], [-0.01, 8.5, 12.89], [4.91, 2.86, 13.9], [7.36, 1.42, 14.8], [4.86, 0.05, 15.84], [4.99, 2.97, 16.89], [7.36, 1.42, 17.72], [2.45, 4.25, 7.08], [2.45, 7.08, 8.08], [4.9, 5.66, 8.97], [2.45, 4.25, 9.85], [2.45, 7.08, 10.9], [4.9, 5.66, 11.81], [2.44, 4.25, 12.88], [2.41, 7.09, 13.9], [4.86, 5.7, 14.81], [2.45, 4.25, 15.89], [2.3, 7.09, 16.88], [4.87, 5.86, 17.75], [5.63, 1.44, 28.89], [3.31, 0.1, 28.89], [3.32, 2.77, 28.89], [0.82, 7.1, 28.99], [-0.79, 7.1, 26.64], [6.53, 0.01, 26.64], [1.62, 5.71, 26.64], [4.09, 1.44, 26.59], [5.69, 1.45, 24.29], [3.29, 0.05, 24.29], [3.28, 2.83, 24.29], [0.82, 7.1, 24.29], [-0.79, 7.1, 21.96], [1.62, 8.49, 21.93], [1.62, 5.7, 21.98], [4.09, 1.45, 21.96], [5.7, 1.42, 19.64], [3.32, 0.04, 19.67], [3.29, 2.86, 19.65], [0.8, 7.06, 19.67], [0.72, 4.27, 28.89], [-1.59, 2.93, 28.89], [-1.59, 5.61, 28.89], [0.82, 1.44, 28.99], [-0.79, 1.44, 26.64], [1.62, 2.84, 26.64], [1.62, 0.04, 26.64], [-0.82, 4.27, 26.59], [0.79, 4.28, 24.29], [-1.62, 2.88, 24.29], [-1.62, 5.66, 24.29], [0.82, 1.44, 24.29], [-0.79, 1.44, 21.92], [1.63, 2.84, 21.98], [1.63, 0.05, 21.96], [-0.81, 4.27, 21.96], [0.82, 4.25, 19.65], [-1.64, 2.9, 19.61], [-1.65, 5.66, 19.68], [0.87, 1.44, 19.67], [5.63, 7.1, 28.89], [3.31, 5.76, 28.89], [3.32, 8.44, 28.89], [5.72, 4.27, 28.99], [4.11, 4.27, 26.64], [6.53, 5.67, 26.64], [6.53, 2.88, 26.64], [4.09, 7.1, 26.59], [5.69, 7.11, 24.29], [3.29, 5.71, 24.29], [3.28, 8.49, 24.29], [5.72, 4.27, 24.29], [4.11, 4.27, 21.98], [6.52, 5.67, 21.97], [6.53, 2.89, 21.92], [4.08, 7.11, 21.97], [-4.12, 7.13, 19.67], [3.26, 5.71, 19.67], [3.3, 8.5, 19.63], [5.7, 4.31, 19.67]], "largest_force_eV_per_A": 0.018}, "run_times": ["structure search with the learned potential PET-MAD and D3 (108 atoms): 123 s on 16 vCPUs (Intel Xeon).", "r²SCAN+rVV10 relaxation of a slab in our DFT code, 5 runs (48 to 108 atoms): 52 to 482 s each on 16 vCPUs (Intel Xeon).", "r²SCAN+rVV10 single point of a slab in our DFT code, 5 runs (48 to 108 atoms): 37 to 500 s each on 16 vCPUs (AMD EPYC, Intel Xeon)."]}